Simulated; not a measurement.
{"formula": "Ti2NbSnN", "space_group": "Cmcm", "property": "Mössbauer parameters", "of": {"nucleus": "119Sn"}, "method": {"name": "r²SCAN", "program": "dft", "known_error": "In our tests its isomer shifts missed 27 measured ones by 0.12 mm/s on average, and its splittings were typically a quarter off, and too large for tin(II)."}, "notes": ["The parameters are for atoms at rest. Velocities are for the γ ray of 23.87 keV. The splitting has the sign of eQVzz, for the excited level's tabulated quadrupole moment Q of −132 mb (Stone, IAEA, INDC(NDS)-0833, 2021).", "The isomer shift is against CaSnO₃ or SnO₂, from the density at the nucleus by a straight line that is fitted to the measured shifts of 27 sites. How well it ranks similar crystals hasn't been tested.", "Spin–orbit coupling is left out, which can move the gradients at and beside Sn. In our tests it moved some heavy elements' by next to nothing, and Bi's in Bi₂Se₃ by over half."], "structure": {"cell": {"a": 3.134, "b": 11.207, "c": 8.677}, "sites": [["Ti", "8f", 0, 0.3816, 0.028], ["Nb", "4c", 0, 0.0279, 0.25], ["Sn", "4c", 0, 0.749, 0.25], ["N", "4a", 0, 0, 0]], "relaxed_in": "r²SCAN", "starting_structure": "a calculated one, made by putting other elements into a structure from the Materials Project or the Crystallography Open Database and relaxing it with the learned potential PET-OMat"}, "values": {"sites": {"Sn": {"isomer_shift_mm_per_s": 1.66, "quadrupole_splitting_mm_per_s": -1.67, "Vzz_1e21_V_per_m2": 19.8, "asymmetry": 0.34, "Vzz_axis": "along a (towards a neighbouring Sn)"}}}, "ground_state": {"method": "r²SCAN", "program": "dft", "energy_above_hull_meV_per_atom": 53, "magnetic_order": "none"}, "notes_on_the_results": {"notes": ["By Löwdin's projections, Sn's valence shell holds 1.33 s and 3.17 p electrons, of which the p orbital along the axis of Vzz holds 0.88 electrons, and the two across it 1.14 each on average. These counts move charge from anions to cations, so they compare only between sites with like neighbours, and to about 0.03 electron. In our tests such counts followed large changes of a gradient, but not always those of about 10%. In a few test crystals an s electron was worth about +3.6 mm/s of shift, and a p electron −0.4."]}, "run_times": {"this_property": ["r²SCAN single point with electric field gradients, 2 runs (10 atoms): 14 s (1,280 k-points) and 22 s (2,880 k-points) on 16 vCPUs (AMD EPYC).", "r²SCAN single point (10 atoms, 648 k-points): 36 s on 4 vCPUs (AMD EPYC).", "Together these used 12 vCPU-minutes."]}}